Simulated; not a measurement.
{"formula": "MnIrGe", "space_group": "P-62m", "property": "magnetic ground state among collinear orders", "method": {"name": "r²SCAN", "program": "dft", "known_error": "On metals of V to Ni other than oxides and halides in our tests, it told rightly whether a magnet has a net moment or is an antiferromagnet in 82 of 96, made strong magnets' net moments 14% too large on average, and gave moments to 13 of 22 that have no magnetic order. Its competing phases and elements may have used one too. Put on one zero, their energies agreed within 0.13 meV per atom in nine of ten, but about one magnetic run in fifty ended in another state."}, "notes": ["The moments are spins alone, and a site's is that within a sphere whose radius is about 0.4 of its atom's shortest bond.", "A label such as Ge2 counts that element's sites, in the structure's order.", "The values with spin–orbit coupling rest on a further run, with no atom moved and the spins started along c. All the others leave it out.", "Moments that are too large can reverse the polarisation's sign, as they do in iron.", "In our tests r²SCAN made most magnetic metals' net moments too large, a few by over half. A weak moment can be several times too large, and even a large one may not be real.", "r²SCAN's large moments on Mn made several metals' volumes over 5% too large in our tests."], "caution": "Some of these results are doubtful; see the notes after them.", "structure": {"cell": {"a": 6.49, "c": 3.706}, "sites": [["Mn", "3f", 0.411, 0, 0], ["Ir", "3g", 0.743, 0, 0.5], ["Ge", "1a", 0, 0, 0], ["Ge", "2d", "1/3", "2/3", 0.5]], "relaxed_in": "r²SCAN", "starting_structure": "a calculated one from the Open Quantum Materials Database"}, "values": {"magnetic_order": "ferromagnetic", "kind_of_order_is_decided_in_this_method": true, "net_moment_μB_per_formula_unit": 4.04, "magnetisation_T": 1.04, "site_moments_μB": {"Mn": 3.93, "Ir": 0.18, "Ge2": -0.11}, "spin_polarisation_at_fermi_level_percent": -16, "with_spin_orbit": {"sizes_of_spin_moments_μB": {"Mn": 3.93, "Ir": 0.17}, "net_spin_moment_μB_per_formula_unit": 4.03}, "without_it_on_the_same_k_points": {"sizes_of_spin_moments_μB": {"Mn": 3.94, "Ir": 0.17}, "net_spin_moment_μB_per_formula_unit": 4.03}, "list_of_orders": [{"order": "parallel spins", "energy_meV_per_magnetic_atom": 0}, {"order": "spins opposed in none of the Mn–Mn pairs at 3.40 Å and half at 3.71 Å", "energy_meV_per_magnetic_atom": 43}, {"order": "spins opposed in 1/3 of the Mn–Mn pairs at 3.40 Å and none at 3.71 Å", "energy_meV_per_magnetic_atom": 49}, {"order": "spins opposed in none of the Mn–Mn pairs at 3.40 Å and all at 3.71 Å", "energy_meV_per_magnetic_atom": 105}]}, "ground_state": {"method": "r²SCAN", "program": "dft", "energy_above_hull_meV_per_atom": 7}, "notes_on_the_results": {"notes": ["By their coarse meshes of k-points, the list's energies can be several meV off.", "The polarisation is averaged over about 0.1 eV, and is negative since it favours the minority spin.", "The crystal lies 7 meV per atom above another structure of this formula, one built by analogy with a form of MnRhGe, in space group Ima2.", "This is the lowest state found from ten collinear starts. The list's distances and energies, per Mn, are from rougher runs with fewer k-points, on the structure relaxed from parallel spins. With the two compared states relaxed and with the full k-points, the best other state (spins opposed in 1/3 of the pairs at 3.40 Å and none at 3.71 Å) lies 40 meV per Mn higher. The list leaves out further states, from +111 up."]}}